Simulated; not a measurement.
{"formula": "C8H12N2O4S2Zn", "space_group": "P2_1", "property": "band gap", "method": {"name": "HSE06, without phonons or spin–orbit coupling, but for the values that name the coupling", "program": "dft"}, "notes": ["HSE06's band edges were sought on its k-mesh, at points where the ground state's bands lie at or near their edges, and where its own levels pointed to a narrower gap. So a place that symmetry doesn't fix is usually taken from those bands, and is only rough.", "Coordinates of k are in the reciprocal axes of the conventional cell."], "values": {"band_gap_eV": 5.39, "gap_type": "indirect, but nearly direct", "valence_top_at": "near k = (0.06, 0.47, −0.44)", "conduction_bottom_at": "near k = (0.5, 0.31, −0.5)", "least_direct_gap_eV": 5.42, "least_direct_gap_at": "near k = (0.49, 0.42, −0.49)", "band_gap_with_spin_orbit_eV": 5.39}, "structure": {"cell": {"a": 9.553, "b": 5.609, "c": 10.261, "beta": 93.64}, "sites": [["N", "2a", 0.1529, 0, 0.1881], ["N", "2a", 0.1657, 0.2466, 0.7243], ["H", "2a", 0.0917, 0.1445, 0.1633], ["H", "2a", 0.1365, 0.9768, 0.9835], ["H", "2a", 0.1741, 0.9395, 0.6111], ["H", "2a", 0.185, 0.2966, 0.8196], ["H", "2a", 0.2025, 0.8915, 0.7833], ["H", "2a", 0.2648, 0.5722, 0.7037], ["H", "2a", 0.2593, 0.2596, 0.3045], ["H", "2a", 0.3208, 0.9597, 0.3303], ["H", "2a", 0.3515, 0.2677, 0.4856], ["H", "2a", 0.3737, 0.8682, 0.9561], ["H", "2a", 0.3905, 0.7101, 0.1058], ["H", "2a", 0.455, 0.439, 0.5988], ["Zn", "2a", 0.0501, 0.7668, 0.3032], ["C", "2a", 0.1273, 0.6207, 0.0545], ["C", "2a", 0.1305, 0.5201, 0.5346], ["C", "2a", 0.1848, 0.8758, 0.0652], ["C", "2a", 0.2224, 0.0096, 0.7022], ["C", "2a", 0.2344, 0.4212, 0.641], ["C", "2a", 0.2817, 0.0907, 0.2578], ["C", "2a", 0.3444, 0.8674, 0.0568], ["C", "2a", 0.3679, 0.3139, 0.5882], ["O", "2a", 0.0026, 0.5201, 0.5547], ["O", "2a", 0.081, 0.5256, 0.1561], ["O", "2a", 0.1324, 0.5224, 0.9465], ["O", "2a", 0.1823, 0.6073, 0.4345], ["S", "2a", 0.41, 0.0499, 0.6846], ["S", "2a", 0.4102, 0.1345, 0.1374]], "relaxed_in": "r²SCAN+rVV10", "starting_structure": "a measured one from the Crystallography Open Database"}, "ground_state": {"method": "r²SCAN+rVV10", "program": "dft", "energy_above_hull_meV_per_atom": 191, "band_gap_eV": 4.33, "magnetic_order": "none"}, "notes_on_the_results": {"notes": ["Spin–orbit coupling doesn't change the gap in r²SCAN on this structure, and so is taken not to change HSE06's."], "on_the_method": {"known_error": "In our tests on crystals other than halides to which it gave 4 to 6 eV, HSE06 missed 14 measured band gaps by 0.4 eV on average, nearly always too narrow, and 28 edges of absorption by as much, either way."}}, "run_times": {"this_property": ["HSE06 single point with band energies (58 atoms, 12 k-points, bands at 10 k-points): 96 s on 16 vCPUs (AMD EPYC).", "r²SCAN single point, 2 runs (58 atoms): 13 s (18 k-points) and 31 s (72 k-points) on 16 vCPUs (AMD EPYC).", "r²SCAN single point with band energies, 4 runs (58 atoms, 18 k-points): from 17 s (bands at 15 k-points) to 47 s (bands at 68 k-points) on 16 vCPUs (AMD EPYC), summing to 2.0 min.", "r²SCAN+SOC single point with band energies (58 atoms, 18 k-points, with a search for the band edges over many further k-points): 2.5 min on 16 vCPUs (AMD EPYC).", "Together these used 1.8 vCPU-hours.", "Of these, the runs added for a study of the band edges with spin–orbit coupling (methods run: r²SCAN, r²SCAN+SOC) used 85 vCPU-minutes.", "A calculation may also rest on runs that weren't added for it."]}}